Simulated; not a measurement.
{"formula": "SrBiVO5", "space_group": "P-1", "property": "effective masses", "method": {"name": "r²SCAN without spin–orbit coupling or phonons, as the bare bands' conductivity masses, averaged over each edge's carriers at 300 K", "program": "The DFT code and BoltzTraP2 26.3.1"}, "notes": ["A carrier's mass is the harmonic mean over directions.", "The distance to the next band is the least at one k-point, among the states within 0.1 eV of the edge.", "Spin–orbit coupling on its heavy atoms can change the masses markedly.", "Coordinates of k are in the reciprocal axes of the conventional cell."], "caution": "Some of these results are doubtful; see the notes after them.", "structure": {"cell": {"a": 5.826, "b": 7.067, "c": 7.164, "alpha": 105.28, "beta": 111.26, "gamma": 99.52}, "sites": [["Sr", "2i", 0.1853, 0.1131, 0.326], ["Bi", "2i", 0.4112, 0.7475, 0.9697], ["V", "2i", 0.1801, 0.6568, 0.3711], ["O", "2i", 0.0464, 0.4059, 0.2026], ["O", "2i", 0.0482, 0.2255, 0.6301], ["O", "2i", 0.2596, 0.9976, 0.9698], ["O", "2i", 0.3714, 0.6718, 0.6255], ["O", "2i", 0.3863, 0.8029, 0.3047]], "relaxed_in": "r²SCAN", "starting_structure": "a calculated one from the Open Quantum Materials Database"}, "values": {"electron_mass_mₑ": 3.4, "electron_masses_by_direction_mₑ": {"at 24° from [101]": 1.9, "at 22° from [110]": 4.1, "at 14° from [1−1−1]": 9.7}, "electron_density_of_states_mass_mₑ": 5.6, "effective_density_of_conduction_states_at_300_K_per_cm3": 3.3e+20, "conduction_bottom_at": "near k = (−0.34, 0.18, 0.34)", "distance_to_the_next_conduction_band_eV": 0.18, "hole_mass_mₑ": 2.4, "hole_masses_by_direction_mₑ": {"at 6° from b": 1.1, "at 9° from a": 4.4, "at 9° from the normal to the ab plane": 6.3}, "hole_density_of_states_mass_mₑ": 3.0, "effective_density_of_valence_states_at_300_K_per_cm3": 1.3e+20, "valence_top_at": "zone-boundary point k = (0.5, 0, 0)", "distance_to_the_next_valence_band_eV": 0.52}, "ground_state": {"method": "r²SCAN", "program": "dft", "energy_above_hull_meV_per_atom": 0, "magnetic_order": "none"}, "notes_on_the_results": {"notes": ["The remaining notes are on the crystal's structure and ground state.", "Without spin–orbit coupling, a wide gap in r²SCAN of an oxide of Bi is typically within about 10% of the measured edge of absorption."], "on_the_method": {"known_error": "We have no test on bands as narrow as its electrons', whose masses depend strongly on the functional, and whose real carriers often hop as small polarons, while in our tests the holes' masses of nine semiconductors were 13% off HSE06's."}}, "run_times": {"this_property": ["r²SCAN single point with band energies, 5 runs (16 atoms, 36 k-points): from 12 s (bands at 106 k-points) to 20 s (bands at 320 k-points) on 16 vCPUs (AMD EPYC), summing to 75 s.", "r²SCAN single point with band energies (16 atoms, 36 k-points, bands at 1 k-point): 11 s on 4 vCPUs (AMD EPYC).", "BoltzTraP2, band interpolation and Boltzmann transport (16 atoms, 5 bands, 628 irreducible k-points): 8 s on 4 vCPUs (Intel Xeon).", "Together these used 21 vCPU-minutes."]}}